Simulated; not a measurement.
{"formula": "LaIr2AlB", "space_group": "Cmcm", "property": "Mössbauer parameters", "of": {"nucleus": "193Ir"}, "method": {"name": "r²SCAN", "program": "dft", "known_error": "These runs use's own PAW data, which differ from the ground state's."}, "notes": ["Spin–orbit coupling is left out, which can move the gradients at and beside Ir. In our tests it moved some heavy elements' by next to nothing, and Bi's in Bi₂Se₃ by over half."], "values": {"sites": {"Ir": {"isomer_shift_mm_per_s": 0.8, "quadrupole_splitting_mm_per_s": -2.29, "Vzz_1e21_V_per_m2": -14.9, "asymmetry": 0.08, "Vzz_axis": "at 90° to its shortest bond (to B)"}}}, "structure": {"cell": {"a": 4.179, "b": 11.352, "c": 7.292}, "sites": [["La", "4c", 0, 0.4406, 0.25], ["Ir", "8f", 0, 0.1659, 0.0592], ["Al", "4c", 0, 0.7229, 0.25], ["B", "4a", 0, 0, 0]], "relaxed_in": "r²SCAN", "starting_structure": "a calculated one from the Alexandria database"}, "ground_state": {"method": "r²SCAN", "program": "dft", "energy_above_hull_meV_per_atom": 80, "magnetic_order": "none"}, "notes_on_the_results": {"notes": ["The parameters are for atoms at rest. Velocities are for the γ ray of 73 keV. The splitting has the sign of eQVzz, for the ground level's tabulated quadrupole moment Q of +751 mb (Stone, IAEA, INDC(NDS)-0833, 2021).", "By Löwdin's projections in the DFT code, Ir's d orbitals hold 7.97 electrons, and dxy + dx²−y² − (dxz + dyz)/2 − dz² is −0.09, with z along the axis of Vzz. These counts move charge from anions to cations, so they compare only between sites with like neighbours, and to about 0.03 electron. A positive imbalance makes Vzz more positive, but uneven p orbitals, which aren't counted, often outweigh it.", "The isomer shift is against Ir metal, from the density at the nucleus by a straight line that is fitted to the measured shifts of 7 sites. So few sites make the known error itself unsure, and five of them are complex ions, which we calculated in salts of our own choice."]}, "run_times": {"this_property": ["r²SCAN single point with electric field gradients (10 atoms, 2,240 k-points): 2.6 min on 4 vCPUs (Intel Xeon).", "r²SCAN single point with electric field gradients on a coarser k-mesh as a check (10 atoms, 1,080 k-points): 61 s on 4 vCPUs (Intel Xeon).", "r²SCAN single point (10 atoms, 540 k-points): 28 s on 4 vCPUs (AMD EPYC).", "Together these used 16 vCPU-minutes."]}}